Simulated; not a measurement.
{"formula": "FeAl5", "space_group": "Pmma", "property": "electric field gradients and quadrupole couplings", "method": {"name": "r²SCAN", "program": "dft", "known_error": "In our tests on 74 crystals, none a known magnet or with a U, 83 quadrupole couplings lay typically 10% from the measured ones, but small ones can be far off, and in four salts with nearly degenerate d orbitals Fe's Mössbauer splittings were mostly 1.6 to 3 times too large."}, "notes": ["The gradients are for atoms at rest. Vzz is the tensor's principal value of largest size. A coupling is the size of eQVzz/h, for the isotope's tabulated quadrupole moment Q (Stone, IAEA, INDC(NDS)-0833, 2021). A site's number counts its element's sites in the structure's order.", "The gradients are those of the magnetic state, whose order, uneven filling of the orbitals or slight distortion can give a site a gradient or an asymmetry that the structure's symmetry forbids. Where it makes a site's atoms differ, the largest is given. An NQR line leaves out the hyperfine field of that order, which would split it.", "The remaining notes are on the crystal's structure and ground state.", "r²SCAN puts the magnetic metals Cr, Fe and Co too low in energy beside many of their compounds, so one that has been made can seem unstable, most of all where that element is among its competing phases.", "r²SCAN can give a metal moments that are too large, or that the real one lacks, and can choose the wrong order."], "caution": "Some of these results are doubtful; see the notes after them.", "values": {"sites": {"Fe": {"Vzz_1e21_V_per_m2": 3.08, "asymmetry": 0.2}, "Al1": {"Vzz_1e21_V_per_m2": -4.8, "asymmetry": 0.06, "Vzz_axis": "towards a neighbouring Fe", "isotope": "27Al", "quadrupole_coupling_size_MHz": 17.0, "highest_NQR_line_MHz": 5.1}, "Al2": {"Vzz_1e21_V_per_m2": -3.41, "asymmetry": 0.22, "Vzz_axis": "along c (towards a neighbouring Fe)", "isotope": "27Al", "quadrupole_coupling_size_MHz": 12.1, "highest_NQR_line_MHz": 3.6}, "Al3": {"Vzz_1e21_V_per_m2": -0.56, "asymmetry": 0.26, "Vzz_axis": "along a", "isotope": "27Al", "quadrupole_coupling_size_MHz": 1.97, "highest_NQR_line_MHz": 0.583}, "Al4": {"Vzz_1e21_V_per_m2": -1.27, "asymmetry": 0.26, "Vzz_axis": "at 47° to its shortest bond (to Fe)", "isotope": "27Al", "quadrupole_coupling_size_MHz": 4.5, "highest_NQR_line_MHz": 1.33}}}, "structure": {"cell": {"a": 8.212, "b": 3.192, "c": 6.895}, "sites": [["Fe", "2e", 0.25, 0, 0.1886], ["Al", "2a", 0, 0, 0], ["Al", "2e", 0.25, 0, 0.5506], ["Al", "2f", 0.25, 0.5, 0.9035], ["Al", "4j", 0.0465, 0.5, 0.3143]], "relaxed_in": "r²SCAN", "starting_structure": "a calculated one from the Alexandria database"}, "ground_state": {"method": "r²SCAN", "program": "dft", "energy_above_hull_meV_per_atom": 84, "magnetic_order": "antiferromagnetic"}, "notes_on_the_results": {"notes": ["By Löwdin's projections, Al1's p orbital along the axis of Vzz holds 0.86 electrons, and the two across it 0.65 each on average; Al2's p orbital along the axis of Vzz holds 0.74 electrons, and the two across it 0.57 each on average; Al4's p orbital along the axis of Vzz holds 0.78 electrons, and the two across it 0.71 each on average. These counts move charge from anions to cations, so they compare only between sites with like neighbours, and to about 0.03 electron. In our tests such counts followed large changes of a gradient, but not always those of about 10%.", "At Fe, a coarser mesh of k-points may change the gradient by up to a quarter, or by 0.04 × 10²¹ V/m² where it is small.", "The remaining notes are on the crystal's structure and ground state.", "Another structure of this formula, one from Alexandria in space group I4/mcm, lies 31 meV per atom below the crystal."]}, "run_times": {"this_property": ["r²SCAN single point with electric field gradients, 2 runs (12 atoms, spin-polarised): 35 s (480 k-points) and 72 s (1,050 k-points) on 16 vCPUs (AMD EPYC).", "r²SCAN single point (12 atoms, 480 k-points, spin-polarised): 40 s on 16 vCPUs (AMD EPYC).", "Together these used 39 vCPU-minutes."]}}